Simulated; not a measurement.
{"formula": "Rb5ICl4", "space_group": "C2/m", "property": "orbital make-up of the electronic states", "method": {"name": "r²SCAN+rVV10, with Löwdin's projections of the states", "program": "our DFT code", "known_error": "In our tests on 61 crystals, our DFT code and VASP agreed within 0.05 eV on a centre and 1 point on a share nine times in ten, but another choice of orbitals often changes a share by 10 to 60% of itself, and typically moves a centre by 0.1 eV, or by 0.3 for an early metal's d and 0.7 for a metal's p."}, "notes": ["Our DFT code projects the states on free atoms' orbitals, made orthogonal by Löwdin's method, and our own script averages over energy, so counts and shares are approximate.", "A shell's centre is the mean energy of the middle 80% of its filled states, over all its element's atoms, and its marks are the means around their 10% and 90% points. Its count includes its share of the bonds, so a formally empty shell has one too.", "Energies are from the valence-band top, and states are counted down to −17 eV. A shell may have gaps between its marks, so its centre is a mean and needn't be a level. Weight in a distant band can pull a mark far out, and the centre too.", "The shares of the highest filled and the lowest empty state are means over any states that are degenerate with them. Those within 0.3 eV can differ, since a flatter band nearby can outweigh that state.", "These states are calculated without spin–orbit coupling, which would split I 5p and Rb 4p.", "The remaining notes are on the crystal's structure and ground state.", "The gap of a halide in r²SCAN+rVV10 is typically 25 to 35% too narrow, by our tests.", "With spin–orbit coupling a gap in r²SCAN+rVV10 is usually too narrow, so it needn't be nearer the real one than the gap without."], "caution": "Some of these results are doubtful; see the notes after them.", "structure": {"cell": {"a": 15.664, "b": 4.738, "c": 11.604, "beta": 119.38}, "sites": [["Rb", "2a", 0, 0, 0], ["Rb", "4i", 0.2053, 0, 0.8178], ["Rb", "4i", 0.3868, 0, 0.6108], ["I", "2c", 0, 0, 0.5], ["Cl", "4i", 0.2044, 0, 0.291], ["Cl", "4i", 0.4055, 0, 0.1015]], "relaxed_in": "r²SCAN+rVV10", "starting_structure": "a calculated one from the Alexandria database"}, "values": {"filled_shells": {"Rb 4p": {"electrons_per_atom": 6.0, "centre_eV": -9.28, "lower_mark_eV": -9.4, "upper_mark_eV": -9.2}, "I 5p": {"electrons_per_atom": 5.7, "centre_eV": -0.45, "lower_mark_eV": -0.8, "upper_mark_eV": -0.2}, "Cl 3p": {"electrons_per_atom": 5.8, "centre_eV": -1.37, "lower_mark_eV": -1.6, "upper_mark_eV": -1.2}}, "shares_within_0.3_eV_of_the_valence_band_top_percent": {"I 5p": 96, "Cl 3p": 2, "the rest": 2}, "shares_within_0.3_eV_of_the_conduction_band_bottom_percent": {"Cl 3p": 1, "I 5p": 1, "the rest": 98}, "shares_of_the_highest_filled_state_percent": {"I 5p": 97, "Cl 3p": 2, "the rest": 1}, "shares_of_the_lowest_empty_state_percent": {"the rest": 100}}, "ground_state": {"method": "r²SCAN+rVV10", "program": "our DFT code", "energy_above_hull_meV_per_atom": 18, "magnetic_order": "none"}, "notes_on_the_results": {"notes": ["The highest energy at which Rb 4p holds most of the states is −9.01 eV, and the next band begins 7.15 eV above that.", "The rest of the states lies in shells that aren't named, such as most elements' outer s, or in no orbital, as between the atoms. At the conduction-band bottom it is so large that the named shells are a poor description. Most metals' empty p shells aren't projected on, so their neighbours' counts and shares take in part of that weight."]}, "run_times": {"this_property": ["Our DFT code, r²SCAN+rVV10 single point with density of states (10 atoms, 6×6×6 k-mesh, 13×13×13 k-mesh for the density of states): 1.8 min on 16 vCPUs (Intel Xeon)."]}}